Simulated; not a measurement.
{"formula": "Li2AgSiF8", "space_group": "Cmmm", "property": "Bader charges", "method": {"name": "r²SCAN, with Bader's analysis of the density", "program": "our DFT code", "known_error": "In our tests on over 100 crystals, our DFT code's and VASP's mean charges of an element differed by 0.01 e in the median, and by about 0.3 e at most, in perchlorates, where our DFT code's match a calculation with all the electrons."}, "notes": ["Sites are numbered by element in the order of the structure's list, and are given only where an element's atoms differ by 0.05 e or more.", "A Bader charge is not an oxidation state: in a salt it's usually smaller, and in an alloy it also counts how the atoms share the space.", "Our own script averages the atoms' charges, and gives any maximum of the density on a bond between two like atoms of a non-metal or metalloid to those atoms.", "The remaining notes are on the crystal's structure and ground state.", "r²SCAN can choose the wrong magnetic order, or give one to a crystal that really has none."], "caution": "The crystal's structure or ground state is in some doubt; see the notes after the results.", "values": {"mean_charges_e": {"Li": 0.93, "Ag": 1.29, "Si": 3.42, "F": -0.82}, "charges_of_unlike_sites_e": {"F1": -0.71, "F2": -0.87, "F3": -0.85}, "mean_basin_volumes_Å3": {"Li": 3.2, "Ag": 15.2, "Si": 2.3, "F": 13.4}}, "structure": {"cell": {"a": 6.318, "b": 6.413, "c": 6.454}, "sites": [["Li", "4k", 0, 0, 0.2502], ["Ag", "2b", 0.5, 0, 0], ["Si", "2c", 0.5, 0, 0.5], ["F", "4i", 0, 0.1864, 0], ["F", "4j", 0, 0.2381, 0.5], ["F", "8o", 0.3104, 0, 0.3117]], "relaxed_in": "r²SCAN", "starting_structure": "a calculated one from the Alexandria database"}, "ground_state": {"method": "r²SCAN", "program": "our DFT code", "energy_above_hull_meV_per_atom": 48, "magnetic_order": "antiferromagnetic"}, "notes_on_the_results": {"notes": ["The remaining notes are on the crystal's structure and ground state.", "Without a U, the gap in r²SCAN of a compound with moments on an open d shell can be several times too narrow."]}, "run_times": {"this_property": ["Our DFT code, r²SCAN single point with Bader charges (24 atoms, 128 k-points, spin-polarised): 26 s on 16 vCPUs (AMD EPYC)."]}}